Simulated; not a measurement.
{"material": "amorphous SiO₂/largely crystalline HfO₂ with an oxide layer of 75% B and 25% Hg", "family": "dipole layers between amorphous silica and largely crystalline hafnia", "design": {"dopant": "Hg", "codopant": "B", "share": 75}, "added_cations_1e14_per_cm2": {"B": 5.44, "Hg": 1.81}, "method": "Learned potentials made this structure. NEP89 quenched the two films, and PET-MAD relaxed them, and then, with every mass set to 25 u, melted the middle of the stack at 5000 K, held it at 3200 K for 4.5 ps, cooled it to 1400 K in 9 ps and then to 100 K, and relaxed it. r²SCAN at 500 eV (PAW, Γ point, dipole correction) then relaxed it for up to 12 steps, towards 0.12 eV/Å. Atoms tagged 0 stayed where the potentials put them, and those tagged 2 moved as one body. The undoped stacks' and crystalline oxides' values were calculated beforehand in the DFT code, with the same PAW files. A threshold shift is the vacuum step of a blank, which is the same stack with a layer of HfO₂, less this stack's.", "check_against_measurements": "This method missed its check: for six elements, differences between mean shifts were 0.32 V off, where 0.25 was allowed and predicting no change gives 0.44. That supports a large change's direction, and not its size. The other quantities are unchecked. No measured shift was compared for B. No measured shift was compared for Hg.", "limits": "There is no silicon channel, gate metal or fixed charge, and the layer was put at the interface by hand. The potentials have no explicit long-range electrostatics. PET-MAD's energies favour large dipoles more than r²SCAN's do, so it probably exaggerates differences between layers. The slab's free faces can set its gap. The melt's height is fixed by an assumed volume for each oxide, which the added thickness mostly repeats.", "note": "This is one small glass. Its step scatters from glass to glass by 0.6 to 1.2 V, depending on the layer, so only the mean of many is a prediction. A state's shares are as the DFT code divides it among the atoms, and another division would give other shares.", "zero_of_the_shifts": "The blank only adds HfO₂ to HfO₂, which should shift nothing, yet its vacuum step lies 0.26 ± 0.05 V from that of the stack with no layer, for an unknown cause. So the zero of these shifts is unsure by about that much, and those from the blank were mostly more negative than the measured ones.", "threshold_shift_of_all_cells_V": {"mean": -0.563, "standard_error": 0.1, "cells": 96, "mean_from_the_stack_with_no_layer": -0.303}, "r2SCAN": {"vacuum_step_hafnia_less_silica_eV": -1.971, "slab_gap_eV": 3.2, "highest_filled_state_shares": {"O": 0.88, "Si": 0.01, "Hf": 0.02, "B": 0.01, "Hg": 0.07}, "lowest_empty_state_shares": {"O": 0.49, "Si": 0.0, "Hf": 0.04, "B": 0.03, "Hg": 0.43}, "threshold_shift_V": 0.146, "largest_force_left_eV_per_angstrom": 0.212, "dopants": {"B": {"effective_coordination_number": 3.11, "oxygen_bond_angstrom": 1.39, "share_of_its_oxygens_on_Si": 0.17, "share_of_its_oxygens_on_Hf": 0.72}, "Hg": {"effective_coordination_number": 1.99, "oxygen_bond_angstrom": 2.02, "share_of_its_oxygens_on_Si": 0.0, "share_of_its_oxygens_on_Hf": 0.75}}, "Si_O_Si_bridges": 44, "oxygens_on_one_Si": 8, "O_O_bonds": 0}, "structure_from_the_learned_potentials": {"cell_angstrom": [10.5, 10.5, 29.0], "elements": "O Si O O O O O O Si Si O O O Si O O O Si O O Si O O O Si Si O Si Si Si Si O O O O O O Si Si O Si O Si O O O O O Si Si O O O Si O O O Si O O Si O Si O O Si Si O O O O O Hf O O O Hf O O O O O O O O O Hf O Hf O O O O O O O Hf O O O O O Hf O Hf O O O Hf O Hf Hf Hf O O O Hf O Hf Hf O O O Hf Hf O Hf O Hf O O Hf O O O Hf O Hf Hf Hf O Hf O O B O B O O B O B Hg O O O O B O O Hg B O", "tags": "1100001100011111010100011011000110001000100101011100010010010101011010002121112222112222121221221112211112122222121211112112212221221111121221111111111111111111111", "positions_angstrom": [[9.908, 4.085, 12.203], [0.782, 1.113, 9.45], [7.84, 9.416, 5.856], [8.157, 5.403, 7.645], [1.144, 0.239, 6.102], [3.814, 4.537, 5.843], [6.392, 8.782, 10.473], [6.64, 0.839, 9.917], [5.002, 1.686, 6.378], [2.759, 5.348, 6.806], [5.724, 2.92, 5.632], [5.488, 1.825, 13.013], [4.218, 10.143, 10.058], [2.979, 10.164, 11.158], [7.664, 5.508, 11.62], [5.612, 6.988, 12.307], [7.448, 3.324, 9.153], [9.263, 5.371, 11.456], [1.737, 1.59, 8.224], [0.382, 4.376, 15.372], [8.158, 5.497, 6.017], [0.932, 2.723, 5.904], [3.029, 6.828, 6.224], [9.43, 5.094, 9.871], [9.487, 8.265, 11.919], [9.995, 9.21, 8.908], [9.728, 8.605, 10.361], [10.431, 2.579, 11.892], [6.322, 9.556, 6.422], [4.019, 7.942, 6.84], [8.679, 4.283, 8.695], [5.399, 5.632, 10.142], [10.014, 6.705, 12.039], [1.177, 5.092, 6.704], [6.14, 9.698, 8.04], [0.122, 8.522, 5.86], [9.292, 1.485, 12.168], [4.744, 5.787, 8.702], [5.435, 4.437, 6.087], [9.903, 0.354, 8.958], [6.062, 5.59, 11.624], [5.652, 0.36, 5.761], [0.051, 3.935, 6.482], [5.567, 4.385, 12.531], [9.838, 3.474, 7.877], [5.17, 2.846, 10.464], [8.956, 8.503, 7.896], [1.609, 0.027, 10.35], [9.166, 0.346, 13.327], [6.19, 2.281, 9.325], [4.578, 7.365, 8.276], [5.369, 8.294, 6.008], [9.338, 4.465, 5.528], [6.425, 8.39, 12.03], [8.583, 6.984, 5.617], [2.973, 9.179, 6.749], [0.403, 2.414, 10.342], [1.333, 9.26, 6.706], [5.412, 1.902, 7.923], [3.117, 0.937, 12.16], [9.041, 8.372, 6.274], [6.464, 1.458, 15.843], [1.845, 1.586, 6.605], [4.232, 9.738, 15.104], [5.596, 4.886, 7.649], [4.915, 2.979, 12.079], [5.786, 9.988, 9.594], [3.397, 1.702, 6.195], [10.019, 9.5, 12.829], [3.217, 5.222, 8.388], [0.969, 8.95, 8.263], [6.674, 5.241, 5.388], [6.622, 7.787, 23.186], [6.2, 2.157, 18.508], [0.078, 6.048, 23.559], [4.693, 8.284, 17.452], [5.866, 0.402, 14.295], [1.799, 8.097, 17.877], [2.52, 9.544, 23.606], [5.325, 9.536, 23.555], [2.839, 4.289, 21.782], [0.119, 4.3, 21.596], [6.569, 9.292, 16.282], [8.988, 0.609, 17.718], [2.521, 6.039, 23.6], [8.095, 0.79, 21.795], [6.621, 0.787, 23.182], [7.767, 9.541, 23.612], [0.147, 4.258, 19.47], [0.126, 0.791, 21.599], [1.735, 3.414, 18.744], [0.071, 2.552, 23.55], [2.845, 0.789, 21.791], [9.632, 7.588, 17.904], [5.376, 7.781, 21.597], [8.097, 7.794, 21.801], [4.75, 0.784, 19.438], [3.956, 2.606, 20.009], [3.916, 9.501, 19.997], [5.368, 4.286, 21.59], [2.515, 2.543, 23.601], [1.728, 10.479, 15.505], [7.012, 0.451, 17.405], [8.316, 6.766, 16.231], [3.306, 4.393, 19.386], [0.127, 7.805, 21.606], [10.008, 4.742, 17.565], [8.091, 4.295, 21.789], [3.959, 6.038, 22.073], [7.762, 2.541, 23.601], [9.209, 6.044, 22.085], [1.371, 4.293, 23.179], [3.824, 8.081, 13.757], [5.374, 0.783, 21.594], [6.296, 9.983, 19.061], [5.324, 6.032, 23.551], [5.236, 7.958, 19.436], [9.595, 2.551, 19.906], [0.402, 7.543, 19.462], [10.441, 0.027, 16.199], [5.32, 2.539, 23.548], [2.556, 7.798, 15.685], [4.078, 0.607, 17.633], [1.377, 7.794, 23.189], [1.372, 0.793, 23.184], [9.811, 9.376, 19.962], [3.96, 9.54, 22.078], [7.767, 6.037, 23.61], [9.205, 2.544, 22.076], [1.524, 5.828, 19.694], [0.077, 9.552, 23.57], [3.955, 2.54, 22.071], [1.406, 5.985, 16.825], [5.476, 9.252, 12.994], [4.76, 4.056, 17.823], [2.972, 9.728, 16.768], [5.4, 7.343, 15.38], [6.617, 4.288, 23.178], [10.255, 0.682, 19.346], [9.213, 9.544, 22.09], [2.846, 7.792, 21.794], [8.21, 5.93, 18.055], [9.414, 6.011, 19.873], [6.828, 7.009, 18.86], [0.423, 5.018, 16.537], [1.103, 0.28, 18.026], [5.562, 8.38, 16.348], [7.634, 10.493, 13.561], [9.731, 0.992, 14.69], [1.896, 7.269, 16.747], [9.716, 8.735, 15.828], [2.529, 2.126, 12.446], [1.791, 5.193, 14.164], [7.121, 4.25, 17.798], [3.263, 6.254, 13.421], [2.928, 8.872, 12.127], [4.17, 6.209, 19.855], [6.075, 3.444, 18.057], [1.227, 2.281, 12.818], [3.32, 3.231, 12.385], [5.047, 5.633, 16.445], [9.208, 7.739, 16.562], [7.948, 8.124, 12.371]]}, "structure_after_r2SCAN": {"cell_angstrom": [10.5, 10.5, 29.0], "elements": "O Si O O O O O O Si Si O O O Si O O O Si O O Si O O O Si Si O Si Si Si Si O O O O O O Si Si O Si O Si O O O O O Si Si O O O Si O O O Si O O Si O Si O O Si Si O O O O O Hf O O O Hf O O O O O O O O O Hf O Hf O O O O O O O Hf O O O O O Hf O Hf O O O Hf O Hf Hf Hf O O O Hf O Hf Hf O O O Hf Hf O Hf O Hf O O Hf O O O Hf O Hf Hf Hf O Hf O O B O B O O B O B Hg O O O O B O O Hg B O", "tags": "1100001100011111010100011011000110001000100101011100010010010101011010002121112222112222121221221112211112122222121211112112212221221111121221111111111111111111111", "positions_angstrom": [[9.895, 4.075, 12.184], [0.785, 1.121, 9.439], [7.84, 9.416, 5.856], [8.157, 5.403, 7.645], [1.144, 0.239, 6.102], [3.814, 4.537, 5.843], [6.452, 8.81, 10.456], [6.645, 0.858, 9.921], [5.002, 1.686, 6.378], [2.759, 5.348, 6.806], [5.724, 2.92, 5.632], [5.588, 1.884, 12.978], [4.235, 10.146, 10.021], [3.01, 10.208, 11.124], [7.689, 5.562, 11.599], [5.67, 7.063, 12.296], [7.448, 3.324, 9.153], [9.279, 5.376, 11.442], [1.737, 1.59, 8.224], [0.649, 4.357, 15.303], [8.158, 5.497, 6.017], [0.932, 2.723, 5.904], [3.029, 6.828, 6.224], [9.44, 5.094, 9.862], [9.547, 8.248, 11.904], [9.995, 9.21, 8.908], [9.747, 8.576, 10.346], [10.488, 2.613, 11.817], [6.322, 9.556, 6.422], [4.019, 7.942, 6.84], [8.679, 4.283, 8.695], [5.4, 5.661, 10.146], [10.056, 6.69, 12.034], [1.177, 5.092, 6.704], [6.14, 9.698, 8.04], [0.122, 8.522, 5.86], [9.406, 1.446, 12.023], [4.744, 5.787, 8.702], [5.435, 4.437, 6.087], [9.903, 0.354, 8.958], [6.089, 5.65, 11.61], [5.652, 0.36, 5.761], [0.051, 3.935, 6.482], [5.616, 4.442, 12.523], [9.838, 3.474, 7.877], [5.175, 2.881, 10.447], [8.956, 8.503, 7.896], [1.614, 0.049, 10.353], [9.346, 0.35, 13.214], [6.188, 2.29, 9.315], [4.578, 7.365, 8.276], [5.369, 8.294, 6.008], [9.338, 4.465, 5.528], [6.496, 8.457, 12.019], [8.583, 6.984, 5.617], [2.973, 9.179, 6.749], [0.459, 2.474, 10.276], [1.333, 9.26, 6.706], [5.412, 1.902, 7.923], [3.193, 1.013, 12.077], [9.041, 8.372, 6.274], [6.736, 1.662, 15.706], [1.845, 1.586, 6.605], [4.627, 9.726, 15.252], [5.596, 4.886, 7.649], [4.978, 3.033, 12.063], [5.807, 10.002, 9.585], [3.397, 1.702, 6.195], [10.16, 9.476, 12.777], [3.217, 5.222, 8.388], [0.969, 8.95, 8.263], [6.674, 5.241, 5.388], [6.983, 8.017, 23.032], [6.518, 2.356, 18.31], [0.439, 6.278, 23.405], [4.873, 8.521, 17.328], [6.109, 0.5, 14.247], [2.039, 8.205, 17.731], [2.881, 9.774, 23.453], [5.686, 9.766, 23.402], [3.2, 4.519, 21.629], [0.48, 4.53, 21.442], [6.808, 9.511, 16.134], [9.362, 0.814, 17.545], [2.882, 6.268, 23.446], [8.455, 1.02, 21.641], [6.981, 1.017, 23.029], [8.127, 9.771, 23.458], [0.475, 4.47, 19.324], [0.486, 1.021, 21.445], [2.056, 3.62, 18.598], [0.432, 2.782, 23.396], [3.205, 1.019, 21.637], [9.896, 7.807, 17.767], [5.736, 8.011, 21.444], [8.458, 8.024, 21.648], [5.096, 1.032, 19.28], [4.307, 2.848, 19.861], [4.242, 9.742, 19.843], [5.729, 4.516, 21.436], [2.875, 2.773, 23.447], [2.097, 10.62, 15.402], [7.365, 0.625, 17.21], [8.666, 6.939, 16.053], [3.632, 4.616, 19.231], [0.488, 8.035, 21.453], [10.264, 4.894, 17.443], [8.452, 4.525, 21.636], [4.32, 6.268, 21.919], [8.123, 2.77, 23.447], [9.57, 6.274, 21.932], [1.732, 4.523, 23.025], [3.924, 8.083, 13.695], [5.735, 1.013, 21.441], [6.61, 10.209, 18.872], [5.685, 6.262, 23.397], [5.54, 8.186, 19.24], [9.939, 2.76, 19.766], [0.673, 7.742, 19.321], [10.783, 0.217, 16.028], [5.68, 2.769, 23.394], [2.738, 7.954, 15.518], [4.274, 0.869, 17.544], [1.738, 8.024, 23.035], [1.732, 1.023, 23.03], [10.123, 9.607, 19.813], [4.321, 9.77, 21.924], [8.127, 6.267, 23.456], [9.565, 2.774, 21.922], [1.832, 6.049, 19.53], [0.437, 9.782, 23.416], [4.316, 2.77, 21.918], [1.613, 6.125, 16.614], [5.559, 9.363, 12.954], [5.075, 4.28, 17.674], [3.188, 9.902, 16.851], [5.541, 7.544, 15.209], [6.978, 4.518, 23.024], [10.593, 0.894, 19.193], [9.574, 9.774, 21.936], [3.206, 8.022, 21.64], [8.5, 6.131, 17.887], [9.718, 6.223, 19.72], [7.12, 7.222, 18.667], [0.664, 5.109, 16.402], [1.463, 0.38, 17.926], [5.557, 8.801, 16.032], [7.818, 10.536, 13.489], [9.959, 1.065, 14.521], [2.107, 7.402, 16.575], [10.063, 8.927, 15.695], [2.592, 2.181, 12.403], [1.978, 5.184, 14.029], [7.422, 4.459, 17.616], [3.376, 6.302, 13.243], [2.982, 8.945, 12.123], [4.495, 6.432, 19.7], [6.377, 3.648, 17.868], [1.286, 2.343, 12.744], [3.391, 3.283, 12.414], [5.371, 5.91, 16.368], [9.524, 7.93, 16.41], [8.013, 8.169, 12.379]]}, "run_times": ["melt and quench of 2 cells with the learned potential PET-MAD, 64 runs (163 atoms): 2,008 to 6,392 s each on 4 vCPUs (AMD EPYC, Intel Xeon).", "r²SCAN relaxation, 120 runs (163 atoms): 135 to 1,587 s each on 16 vCPUs (AMD EPYC, Intel Xeon).", "HSE06 single point, 3 runs (163 atoms): 745 to 1,022 s each on 16 vCPUs (Intel Xeon)."]}